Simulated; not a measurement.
{"formula": "Sc6Zn2ON", "space_group": "Fm-3m", "property": "optical response and colour of a metal", "method": {"name": "r²SCAN", "program": "dft", "known_error": "In our tests on 21 metals, its reflectance near 633 nm missed the measured one by 4 percentage points in the median, but by 19 to 28 in copper, TiN and AuAl₂, and in an earlier test by 38 in VN."}, "notes": ["The spectrum is that of independent particles, without local fields or spin–orbit coupling. The free electrons' damping isn't calculated, but taken as 0.1 eV. The transitions between bands are smeared by 0.1 eV, and their lifetimes, which would smooth peaks and dips, are left out.", "A reflectance is a flat surface's at normal incidence, and the colour is that of its mirror reflection in daylight. They and ε are means over polarisations. The film is free-standing and has that mean ε, and the sunlight is AM1.5G. The sphere is far smaller than the wavelength, and a value for a range is a mean over photon energy.", "The lowest plasmon is taken as the first energy at which ε₁ rises through zero with an ε₂ under 2, or under 5 if that zero is sharp. The strongest peak of energy loss can lie far higher."], "values": {"unscreened_plasma_energy_of_free_electrons_eV": 2.29, "lowest_plasmon_eV": 7.41, "interband_onset_eV": 0.34, "reflectance_percent": {"450 nm": 53, "550 nm": 54, "633 nm": 51, "650 nm": 53}, "permittivity_at_633_nm": {"ε1": 5.5, "ε2": 21}, "interband_ε2": {"0.5 eV": 7.1, "0.75 eV": 16, "1 eV": 16, "1.25 eV": 16, "1.5 eV": 15, "2 eV": 20, "3 eV": 8.0, "5 eV": 7.2}, "colour_CIELAB": {"L*": 78, "a*": -1, "b*": 0, "C*": 1}, "sunlight_absorbed_by_an_opaque_piece_percent": 52, "daylight_through_a_10_nm_film_percent": 21, "absorption_of_a_small_sphere_in_water_um2_per_um3": {"400 to 700 nm": 17, "700 to 1350 nm": 3.9}, "mean_interband_ε2_from_800_to_2500_nm": 15}, "structure": {"cell": {"a": 8.732}, "sites": [["Sc", "24e", 0.2518, 0, 0], ["Zn", "8c", 0.25, 0.25, 0.25], ["O", "4a", 0, 0, 0], ["N", "4b", 0.5, 0.5, 0.5]], "relaxed_in": "r²SCAN", "starting_structure": "a calculated one from the Alexandria database"}, "ground_state": {"method": "r²SCAN", "program": "dft", "energy_above_hull_meV_per_atom": 0, "magnetic_order": "none"}, "notes_on_the_results": {"notes": ["The mean ε₁ first rises through zero at 0.40 eV, but with an ε₂ of 9.7 that is too damped to count as a plasmon. The lowest zero that is sharp, or has little loss, is the plasmon at 7.41 eV.", "Up to 8 eV, the mean ε₂ of the transitions between bands has local peaks of 25 at 1.9 eV, 10 at 3.6 eV and 13 at 5.3 eV. It first reaches 1 at 0.34 eV. A clear window, in which it stays under 1 just above the plasmon, is looked for only where the plasmon lies under 5 eV.", "Between 0.5 and 5 eV, a small sphere of it in water absorbs with its most prominent peak at 3.92 eV, where its cross-section for each volume is 57 μm² per μm³ and ε is −1.1 + 6.4i. The sphere's plasmon needs ε₁ near −3.5 and a small ε₂."]}, "run_times": {"this_property": ["r²SCAN single point with independent-particle optics (10 atoms, 7×7×7 k-mesh, 80 empty bands, k·p interpolation between the k-points): 5.5 min on 4 vCPUs (AMD EPYC)."]}}